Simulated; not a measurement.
{"formula": "La8Sn5P", "space_group": "I-4", "property": "relaxed structure and formation energy", "method": {"name": "r²SCAN", "program": "dft", "known_error": "On alloys and other crystals with few anions or none in our tests, it missed measured formation enthalpies by 0.05 eV per atom and volumes by 1.5% on average. Its competing phases and elements may have used any of our builds. Put on one zero, their energies agreed within 0.13 meV per atom in nine of ten, but about one magnetic run in fifty ended in another state."}, "notes": ["The values with spin–orbit coupling rest on a further run, with no atom moved. All the others leave it out.", "The hull is built from a list of measured and predicted phases of these elements, in the same method. Most of those were relaxed by a learned potential and then loosely by DFT, which in a few left the potential's cell as it was.", "The states at the Fermi level are averaged over about 0.1 eV.", "A label such as La1 counts that element's sites, in the structure's order.", "The formation energy is relative to double hcp La, grey Sn and black P (measured enthalpies usually start from red P or else from white P, which lies higher).", "Our list of phases has no other structure of this formula, so none was compared.", "r²SCAN puts grey tin, the reference for Sn, about 0.1 eV per atom too far below white tin, the metal (against the real difference in Mehl et al., arXiv:2010.07168). So a metal's formation energy can be about 0.1 eV too high for each Sn atom, as our fit to measured intermetallics also finds, with a wide scatter. That changes its energy above the hull only where elemental Sn is a competing phase."], "values": {"formation_energy_eV_per_atom": -1.003, "energy_above_hull_meV_per_atom": 40, "cohesive_energy_eV_per_atom": 4.66, "band_gap_eV": 0.0, "states_at_fermi_level_per_eV_per_atom": 0.81, "unenhanced_sommerfeld_coefficient_mJ_per_K2_per_mol_of_atoms": 1.92, "density_g_per_cm3": 6.28, "volume_Å3_per_atom": 32.77, "magnetic_order": "none", "formation_energy_with_spin_orbit_eV_per_atom": -1.007, "band_gap_with_spin_orbit_eV": 0.0, "states_at_fermi_level_with_spin_orbit_per_eV_per_atom": 0.81, "dimensions_of_bonding": 3, "is_polar": false, "nearest_neighbours_Å": {"La–P": 3.07, "La–Sn": 3.23}, "neighbours": {"La1": "5 Sn at 3.23 to 3.52 Å, 1 P at 3.51 Å and 3 La (1 at 3.69, 1 at 3.72 and 1 at 3.78 Å)", "La2": "1 P at 3.07 Å, 5 Sn at 3.23 to 3.62 Å and 4 La at 3.69 to 4.12 Å", "Sn1": "8 La (4 at 3.23 and 4 at 3.56 Å)", "Sn2": "8 La at 3.23 to 3.62 Å", "P": "8 La (4 at 3.07 and 4 at 3.51 Å)"}, "lowest_mixture_of_other_formulas": [{"formula": "La4Sn3", "space_group": "I-43d", "share_of_atoms": 0.7, "formation_energy_eV_per_atom": -0.931, "structure_is_by_analogy": true}, {"formula": "La7SnP5", "space_group": "Cmcm", "share_of_atoms": 0.186, "formation_energy_eV_per_atom": -1.594, "structure_is_by_analogy": true}, {"formula": "La5Sn3", "space_group": "P6_3/mcm", "share_of_atoms": 0.114, "formation_energy_eV_per_atom": -0.832, "structure_is_from": "the Materials Project"}], "energy_above_that_mixture_meV_per_atom": 40}, "structure": {"cell": {"a": 9.693, "c": 9.766}, "sites": [["La", "8g", 0.0704, 0.3213, 0.9455], ["La", "8g", 0.0678, 0.1953, 0.3017], ["Sn", "2a", 0, 0, 0], ["Sn", "8g", 0.1231, 0.2486, 0.6255], ["P", "2c", 0, 0.5, 0.25]], "relaxed_in": "r²SCAN", "before_relaxation": {"source": "a guess, made by putting other elements into a known structure and scaling its cell", "space_group": "I-4", "cell": {"a": 9.665, "c": 9.65}, "sites": [["La", "8g", 0.0703, 0.3204, 0.9448], ["La", "8g", 0.0716, 0.1797, 0.3041], ["Sn", "2a", 0, 0, 0], ["Sn", "8g", 0.1253, 0.2493, 0.6247], ["P", "2c", 0, 0.5, 0.25]]}}, "notes_on_the_results": {"notes": ["DFT reaches this structure both by itself and after a learned potential has taken the relaxation's first steps. No distortion of lower symmetry was looked for, except any that an order of spins or orbitals brings, so the crystal may be unstable against one.", "No lower state came from starting with parallel spins."]}, "run_times": {"relaxation_and_ground_state": ["The learned potential PET-MAD, first guess at the structure, which DFT may not use (14 atoms): 17 s on 4 vCPUs (Intel Xeon).", "r²SCAN single point, 3 runs (14 atoms): from 30 s (96 k-points, light settings) to 48 s (3×3×3 k-mesh, spin-polarised) on 4 vCPUs (Intel Xeon), summing to 1.9 min.", "r²SCAN single point, 3 runs (14 atoms): from 10 s to 30 s (both of those: 96 k-points, spin-polarised, light settings) on 16 vCPUs, summing to 51 s.", "r²SCAN relaxation, 2 runs (14 atoms): 11 s (32 k-points, 4 steps) and 14 s (96 k-points, 5 steps) on 16 vCPUs (AMD EPYC).", "r²SCAN single point with band energies (14 atoms, 96 k-points, bands at 89 k-points): 42 s on 16 vCPUs (AMD EPYC).", "r²SCAN single point with density of states (14 atoms, 45 k-points, 360-point k-mesh for the density of states): 18 s on 16 vCPUs (AMD EPYC).", "r²SCAN+SOC single point with density of states (14 atoms, 45 k-points, 360-point k-mesh for the density of states): 2.5 min on 16 vCPUs (Intel Xeon).", "Together these used 85 vCPU-minutes."]}}